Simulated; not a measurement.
{"material": "amorphous W₅₅Mo₄₀N₅", "nominal_atomic_percent": {"Mo": 40.0, "N": 5.0, "W": 55.0}, "how_its_cells_were_made": "The learned potential PET-MAD-S 1.6 cooled 6 melts of about 100 atoms (starting temperature 4500 K) at 98 to 300 K/ps, with its pressure corrected to DFT's, to 45% of their starting temperature, and then to 300 K in a few ps. VASP, in r²SCAN at one k-point, without spin, then relaxed each glass's atoms and volume at 0 K. Springs keep nitrogen atoms from pairing while a cell is hot, so a real melt might lose that nitrogen as gas. So fast a quench leaves more disorder than a real glass has, and the composition may really crystallise or unmix.", "cells": 5, "density": {"method": "The volume that VASP's r²SCAN gave after the learned potential's quench.", "known_error": "Against 31 measured amorphous metals it was 3% high on average, and its root-mean-square error in a change was 9%.", "g_per_cm3": 14.7}, "resistivity": {"method": "Calculated by the Kubo–Greenwood formula, in r²SCAN without spin, by our plane-wave PAW DFT code, at 500 eV on a shifted 3×3×3 mesh. The formula's delta function is broadened to a half-width of 0.1 eV at 1/e of its height. The cells' conductivities are averaged over the axes and then over the cells. The structure is VASP's relaxed one, with no thermal motion, so the temperature enters only by the Fermi function. Spin–orbit coupling, localisation beyond the cell, and a real sample's impurities, voids and surfaces are left out.", "known_error": "It narrowly missed our bar on 93 measured amorphous metals with under 40% of Mn, Fe and Co. It was about 10% low on average, and the root-mean-square error of the logarithm was 26% (32% among films), against 53% for one constant. By a split made afterwards, the 71 that are based on transition metals give 21% against 28%, with 83% of clearly different pairs in the right order, where our bar is 85%. All ten that measure over 300 µΩ cm came out at 0.4 to 0.7 of that. Only one of the 93 held nitrogen, and none was a boride or phosphide of an early transition metal.", "numerical_tests": "In tests on other cells, a 4×4×4 mesh moved seven resistivities by −2 to +7%. In PBEsol, 200 atoms moved three glasses' by about 1%, and raised a better conductor's by 19%. Our own sum on VASP's matrix elements agreed within 3% in three cells, in r²SCAN and PBEsol.", "cautions": ["Some of these results are doubtful; see the notes after them."], "at_300_k_microohm_cm": 132.0, "its_standard_error_over_the_cells": 2.0, "by_cell_microohm_cm": {"1": 133.0, "2": 127.0, "3": 132.0, "4": 129.0, "5": 137.0}, "at_other_broadenings_microohm_cm": {"0.05 eV": 135.0, "0.2 eV": 129.0, "0.4 eV": 122.0}, "notes_on_the_results": {"cautions": ["In cell 4, Bragg reflections are stronger than in most of our glasses, and such partial order can lower the resistivity.", "In cells 2 and 4, the program found no broadening at which the conductivity is level at 300 K.", "Among the checked alloys that were calculated at 100 to 200 µΩ cm, one constant did as well as this method (22%), so a small difference from another such alloy may not be real."]}}, "thermal_conductivity": {"method": "The electrons' part is from the same Kubo–Greenwood sums, in r²SCAN without spin, by our plane-wave PAW DFT code. The vibrations' part is by the harmonic theory of Allen and Feldman, in r²SCAN without spin, by our plane-wave PAW DFT code. That relaxed the atoms of cells 1 and 2 again, and found the force constants by perturbation theory, at 500 eV and Γ with the levels smeared by 0.2 eV. They were interpolated to 4×4×4 wavevectors, and the theory's delta function was given a standard deviation of 0.5 meV. The structure is frozen at every temperature. Anharmonicity and the long free paths of sound waves are left out.", "known_error": "It failed our check on 17 totals from laboratories, with a root-mean-square error of the logarithm of 44%, against 42% for a guess from one resistivity for all. Without one paper's three Fe–Sn films, whose values are indirect, those are 27 and 39%. By a split made afterwards, the seven non-magnetic ones, all bulk glasses of Zr or Pd, give 9 and 15%, but are too few to judge by. The electrons' part has the resistivity's error. In five non-magnetic glasses the vibrations' part was 0.4 to 0.8 of what the measured total leaves after the Wiedemann–Franz law. Only room temperature was compared.", "total_at_300_k_w_per_m_k": 6.21, "electrons_part_at_300_k_w_per_m_k": 5.6, "their_lorenz_number_v2_per_k2": 2.46e-08, "vibrations_part_at_300_k_w_per_m_k": 0.6, "total_by_temperature_w_per_m_k": {"100 K": 2.34, "150 K": 3.34, "200 K": 4.31, "250 K": 5.26, "300 K": 6.21, "400 K": 8.11, "500 K": 10.0, "600 K": 12.0}}, "thermopower": {"method": "The same Kubo–Greenwood sums, in r²SCAN without spin, by our plane-wave PAW DFT code.", "known_error": "It isn't converged in the mesh or the broadening, and halving or doubling that flipped its sign in about a third of 270 alloys. In three papers' nine glasses, eight of them based on Ca or Ga, its sign was right, and its root-mean-square error was 4 µV/K, against 6 for guessing zero. It didn't follow their changes with composition.", "at_300_k_microvolt_per_k": 1.0, "its_standard_error_over_the_cells": 1.0, "at_other_broadenings_microvolt_per_k": {"0.05 eV": 1.4, "0.2 eV": 0.6}}, "density_of_states": {"method": "Our sums over the same levels, in r²SCAN without spin, by our plane-wave PAW DFT code, each broadened by exp(−x²/s²) with s = 0.15 eV, and counting both spins.", "known_error": "It wasn't checked against measurements. A measured Sommerfeld coefficient is larger than the bare one, by the electrons' coupling to vibrations and spins.", "at_the_fermi_level_per_ev_and_atom": 0.69, "bare_sommerfeld_coefficient_mj_per_k2_and_mole_of_atoms": 1.6, "by_depth_below_the_fermi_level_per_ev_and_atom": {"0.5 eV": 0.81, "1 eV": 0.9, "1.5 eV": 1.0, "2 eV": 1.11, "2.5 eV": 1.22, "3 eV": 1.24, "3.5 eV": 1.05, "4 eV": 0.84, "4.5 eV": 0.87, "5 eV": 0.76, "5.5 eV": 0.47, "6 eV": 0.2, "6.5 eV": 0.17, "7 eV": 0.26, "7.5 eV": 0.23, "8 eV": 0.18}}, "thermodynamics": {"method": "Our harmonic sums over the modes of cells 1 and 2, in r²SCAN without spin, by our plane-wave PAW DFT code, at constant volume and with no part for electrons or spins.", "known_error": "They weren't checked against measurements. They leave out anharmonicity, expansion, the glass transition and the configurational entropy.", "heat_capacity_j_per_g_k": {"100 K": 0.117, "150 K": 0.143, "200 K": 0.155, "250 K": 0.162, "300 K": 0.166, "400 K": 0.17, "500 K": 0.172, "600 K": 0.173}, "vibrational_entropy_at_300_k_j_per_k_and_mole_of_atoms": 35.4, "zero_point_energy_mev_per_atom": 30.4}, "notes_on_the_results": {"remarks": ["1 of the 6 melts showed Bragg peaks at first, and ended amorphous only when cooled again, faster.", "One melt gave no relaxation. The relaxation stalled."]}, "run_times": ["r²SCAN ground state and Kubo–Greenwood sums in our DFT code, 5 runs (99 to 101 atoms): 283 to 345 s each on 16 vCPUs (AMD EPYC).", "r²SCAN relaxation, perturbation theory and Allen–Feldman sums in our DFT code, 2 runs (99 atoms): 725 to 750 s each on 16 vCPUs (AMD EPYC)."]}